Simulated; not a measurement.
{"formula": "AgGa0.733In0.267O2", "space_group": "R-3m", "property": "random alloy", "of": {"alloy": "AgGa1-xInxO2", "x": 0.267}, "method": {"name": "r²SCAN on a special quasirandom cell of 120 atoms, at 0 K and without the entropy of mixing; the gap is HSE06's without spin–orbit coupling, self-consistent on one k-point, plus what a dense mesh adds in the end members, and with degenerate band edges averaged", "program": "The DFT code, and icet 4.0 for the arrangement", "known_error": "In our tests on 80 compounds of Cu or Ag, HSE06 missed the measured gap by 0.35 eV on average, and was usually too narrow; in 15 alloys, mostly of tetrahedral semiconductors, its bowing was 0.2 eV off on average."}, "notes": ["The distances are means over each shared site's 6 nearest atoms.", "Our list of phases has no other structure of this formula, so none was compared.", "Coordinates of k are in the reciprocal axes of the conventional cell."], "values": {"band_gap_eV": 1.86, "band_gap_with_spin_orbit_eV": 1.85, "gap_type": "indirect", "valence_top_at": "zone-boundary point k = (0, 0.5, 1)", "conduction_bottom_at": "Γ", "least_direct_gap_at_the_points_calculated_eV": 3.08, "bowing_at_this_x_eV": 0.26, "end_members_gaps_in_this_structure_eV": {"AgGaO2": 2.02, "AgInO2": 1.62}, "mixing_energy_meV_per_atom": 17.4, "interaction_parameter_eV_per_shared_site": 0.357, "formation_energy_eV_per_atom": -1.357, "density_g_per_cm3": 7.27, "volume_Å3_per_atom": 12.66, "volume_above_vegards_law_percent": -0.1, "mean_nearest_neighbour_distances_Å": {"Ga–O": 2.01, "In–O": 2.15}}, "structure": {"cell": {"a": 3.062, "c": 18.71}, "sites": [["Ag", "3a", 0, 0, 0], [{"Ga": 0.733, "In": 0.267}, "3b", 0, 0, 0.5], ["O", "6c", 0, 0, 0.112]], "relaxed_in": "r²SCAN", "starting_structure": "one between the relaxed AgGaO2 and AgInO2, both begun in the structure of AgGaO2, which is a calculated one from the Open Quantum Materials Database"}, "ground_state": {"method": "r²SCAN", "program": "dft", "energy_above_hull_meV_per_atom": 17}, "notes_on_the_results": {"notes": ["The structure is the supercell's average, in AgGaO2's symmetry, and the atoms lie up to 0.21 Å from its sites. A learned potential took the relaxation's first steps, and DFT finished it.", "The formation energy is relative to fcc Ag, α-Ga, tetragonal In and O₂ molecules."]}, "run_times": {"this_property": ["r²SCAN single point, 12 runs: from 2 s (4 atoms, 256 k-points, light settings) to 6 s (4 atoms, 240 k-points) on 4 vCPUs, summing to 53 s.", "r²SCAN relaxation, 2 runs (4 atoms): 5 s (256 k-points, 6 steps) and 7 s (432 k-points, 5 steps) on 4 vCPUs.", "r²SCAN relaxation (120 atoms, 2×2×2 k-mesh, 4 steps): 1.8 min on 16 vCPUs (AMD EPYC).", "r²SCAN single point with band energies, 6 runs (4 atoms): from 4 s (30 k-points, bands at 4 k-points) to 9 s (400 k-points, bands at 214 k-points) on 4 vCPUs (AMD EPYC), summing to 35 s.", "r²SCAN single point with band energies (120 atoms, 1 k-point, bands at 16 k-points): 81 s on 16 vCPUs (AMD EPYC).", "The learned potential PET-MAD, first guess at the structure, which DFT may not use (4 atoms): 13 s on 4 vCPUs (AMD EPYC).", "The learned potential PET-MAD, relaxations of the shaken end members, with the choice of their supercell (120 atoms): 59 s on 4 vCPUs (AMD EPYC).", "HSE06 single point with band energies, 4 runs (4 atoms, bands at 4 k-points): from 7 s (30 k-points) to 14 s (432 k-points) on 16 vCPUs (AMD EPYC), summing to 39 s.", "icet and the learned potential PET-MAD, search for a special quasirandom structure, and its relaxation to start DFT from (120 atoms): 46 s on 4 vCPUs (Intel Xeon).", "r²SCAN+SOC single point with band energies, 2 runs (4 atoms, 30 k-points, bands at 4 k-points): 6 s each on 4 vCPUs (AMD EPYC).", "HSE06 single point with unfolded bands (120 atoms, 1 k-point, bands at 4 k-points): 44 min on 16 vCPUs (AMD EPYC).", "Together these used 13 vCPU-hours.", "Its runs, timed or not, include those on its pure end members."]}}